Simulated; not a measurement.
{"material": "amorphous SiO₂/largely crystalline HfO₂ with an oxide layer of 75% Tl and 25% Sc", "family": "dipole layers between amorphous silica and largely crystalline hafnia", "design": {"dopant": "Sc", "codopant": "Tl", "share": 75}, "added_cations_1e14_per_cm2": {"Sc": 1.81, "Tl": 5.44}, "method": "Learned potentials made this structure. NEP89 quenched the two films, and PET-MAD relaxed them, and then, with every mass set to 25 u, melted the middle of the stack at 5000 K, held it at 3200 K for 4.5 ps, cooled it to 1400 K in 9 ps and then to 100 K, and relaxed it. r²SCAN at 500 eV (PAW, Γ point, dipole correction) then relaxed it for up to 12 steps, towards 0.12 eV/Å. Atoms tagged 0 stayed where the potentials put them, and those tagged 2 moved as one body. The undoped stacks' and crystalline oxides' values were calculated beforehand in the DFT code, with the same PAW files. A threshold shift is the vacuum step of a blank, which is the same stack with a layer of HfO₂, less this stack's.", "check_against_measurements": "This method missed its check: for six elements, differences between mean shifts were 0.32 V off, where 0.25 was allowed and predicting no change gives 0.44. That supports a large change's direction, and not its size. The other quantities are unchecked. Measured with Sc alone, in other stacks: −0.05 V for a whole film of its oxide, with fixed charge taken out (Adachi et al., ECS Transactions 11(4), 157, 2007). No measured shift was compared for Tl.", "limits": "There is no silicon channel, gate metal or fixed charge, and the layer was put at the interface by hand. The potentials have no explicit long-range electrostatics. PET-MAD's energies favour large dipoles more than r²SCAN's do, so it probably exaggerates differences between layers. The slab's free faces can set its gap. The melt's height is fixed by an assumed volume for each oxide, which the added thickness mostly repeats.", "note": "This is one small glass. Its step scatters from glass to glass by 0.6 to 1.2 V, depending on the layer, so only the mean of many is a prediction. A state's shares are as the DFT code divides it among the atoms, and another division would give other shares.", "zero_of_the_shifts": "The blank only adds HfO₂ to HfO₂, which should shift nothing, yet its vacuum step lies 0.26 ± 0.05 V from that of the stack with no layer, for an unknown cause. So the zero of these shifts is unsure by about that much, and those from the blank were mostly more negative than the measured ones.", "threshold_shift_of_all_cells_V": {"mean": -1.043, "standard_error": 0.072, "cells": 125, "mean_from_the_stack_with_no_layer": -0.776}, "r2SCAN": {"vacuum_step_hafnia_less_silica_eV": -1.045, "slab_gap_eV": 3.663, "highest_filled_state_shares": {"O": 0.64, "Si": 0.01, "Hf": 0.04, "Tl": 0.31, "Sc": 0.0}, "lowest_empty_state_shares": {"O": 0.33, "Si": 0.01, "Hf": 0.03, "Tl": 0.61, "Sc": 0.01}, "threshold_shift_V": -0.651, "largest_force_left_eV_per_angstrom": 0.22, "dopants": {"Sc": {"effective_coordination_number": 4.16, "oxygen_bond_angstrom": 1.989, "share_of_its_oxygens_on_Si": 0.78, "share_of_its_oxygens_on_Hf": 0.33}, "Tl": {"effective_coordination_number": 4.2, "oxygen_bond_angstrom": 2.73, "share_of_its_oxygens_on_Si": 0.58, "share_of_its_oxygens_on_Hf": 0.62}}, "Si_O_Si_bridges": 42, "oxygens_on_one_Si": 12, "O_O_bonds": 0}, "structure_from_the_learned_potentials": {"cell_angstrom": [10.5, 10.5, 29.0], "elements": "O O O O O Si Si O O O O O O O Si O O Si O O O Si Si Si Si O O Si O O O Si O Si O O O O O O O Si O O O Si O Si O O Si Si O O Si O Si O O Si Si O O O Si O Si O O Si O Si O O O O Hf Hf O Hf Hf O O O O O O O O Hf O O Hf Hf O Hf O Hf Hf O O O Hf O Hf Hf O Hf O Hf O O O O Hf O Hf Hf O Hf O Hf O Hf O O O O O O O O O O O O O O O Hf Hf Hf O O Tl O Tl O O Tl Sc O Tl Tl Sc Tl O O", "tags": "00010000110000011110000101110100111110010010011010111110110100111001111021121221221111122221212221111121122211212212122211121112221211222121211211111111111111", "positions_angstrom": [[8.595, 2.858, 5.325], [7.49, 2.323, 7.635], [4.572, 2.184, 7.92], [4.939, 6.434, 11.866], [8.938, 7.068, 8.577], [7.246, 3.088, 6.226], [4.482, 1.883, 6.33], [7.182, 4.684, 6.509], [8.177, 3.014, 11.799], [4.39, 0.152, 9.771], [0.291, 10.341, 7.99], [3.583, 8.041, 5.873], [9.866, 8.601, 6.284], [5.073, 6.066, 6.437], [10.054, 2.414, 5.927], [10.26, 4.699, 11.714], [2.157, 6.094, 12.04], [4.73, 1.732, 9.546], [3.721, 2.416, 10.586], [5.875, 2.416, 5.646], [7.478, 7.368, 6.475], [3.532, 6.531, 6.477], [8.811, 2.454, 8.557], [5.522, 7.823, 11.205], [6.568, 6.095, 7.012], [8.993, 3.757, 9.462], [2.068, 9.173, 10.441], [7.186, 8.087, 15.758], [2.935, 6.519, 7.998], [3.45, 5.056, 10.083], [10.207, 0.818, 5.589], [3.209, 9.513, 6.461], [3.751, 4.334, 12.8], [0.685, 8.902, 11.239], [0.814, 9.417, 12.742], [6.801, 9.352, 14.728], [8.976, 1.144, 9.48], [2.65, 5.409, 5.664], [6.499, 6.269, 8.633], [6.264, 1.882, 10.234], [4.184, 0.282, 6.085], [2.167, 3.931, 6.205], [0.976, 5.726, 9.662], [8.343, 9.506, 8.102], [10.048, 2.59, 7.537], [7.703, 6.693, 9.628], [5.854, 2.554, 12.799], [9.527, 10.202, 8.999], [8.034, 5.618, 10.797], [0.786, 3.398, 5.501], [3.63, 5.447, 11.661], [3.198, 1.207, 15.588], [9.98, 9.501, 10.352], [4.375, 8.147, 10.135], [0.748, 5.92, 11.249], [2.064, 4.099, 7.839], [3.459, 9.357, 9.612], [3.557, 1.064, 13.996], [1.741, 9.798, 5.865], [8.859, 4.237, 10.981], [8.673, 8.107, 7.307], [3.147, 9.31, 8.063], [0.086, 7.366, 11.526], [5.711, 8.917, 12.408], [7.126, 9.493, 13.069], [3.262, 2.797, 5.8], [2.335, 5.307, 8.91], [6.973, 7.853, 10.487], [7.353, 0.507, 12.44], [6.9, 1.949, 11.762], [8.4, 8.623, 12.775], [0.245, 10.005, 6.4], [3.819, 2.966, 23.608], [4.686, 6.306, 20.043], [9.221, 0.982, 17.273], [1.378, 2.965, 23.669], [2.17, 1.396, 19.851], [2.527, 4.714, 23.243], [9.027, 8.214, 21.654], [5.213, 6.637, 18.11], [10.439, 6.464, 22.144], [9.068, 9.969, 23.605], [9.646, 7.62, 18.946], [0.727, 8.685, 17.344], [3.709, 2.633, 16.198], [5.382, 2.986, 20.001], [6.011, 1.628, 17.697], [9.067, 2.968, 23.607], [6.626, 2.966, 23.662], [2.526, 1.214, 23.242], [6.307, 1.217, 21.843], [5.923, 8.545, 18.399], [7.773, 4.716, 23.236], [2.954, 5.303, 19.823], [1.378, 9.962, 23.667], [10.44, 2.966, 22.138], [9.03, 1.222, 21.651], [4.486, 3.093, 18.047], [6.444, 1.297, 19.571], [8.397, 7.172, 15.126], [8.081, 8.47, 17.129], [3.44, 7.82, 18.087], [2.526, 8.213, 23.244], [5.276, 10.23, 20.064], [0.288, 0.002, 16.568], [5.188, 6.466, 22.134], [6.303, 4.717, 21.845], [7.774, 8.215, 23.236], [2.739, 3.34, 19.396], [9.583, 1.204, 19.295], [3.779, 1.217, 21.657], [1.386, 6.485, 19.872], [6.627, 6.467, 23.66], [3.82, 9.969, 23.614], [9.702, 7.106, 16.845], [3.778, 8.22, 21.657], [7.831, 8.378, 19.306], [7.776, 1.217, 23.234], [1.055, 1.215, 21.853], [10.442, 9.964, 22.138], [7.139, 6.441, 19.301], [7.8, 4.627, 18.786], [3.695, 5.114, 17.914], [5.189, 2.966, 22.135], [0.025, 9.982, 20.07], [9.145, 5.258, 17.495], [0.27, 2.65, 20.072], [1.053, 4.717, 21.857], [1.38, 6.464, 23.675], [3.822, 6.466, 23.611], [2.572, 9.807, 19.655], [6.627, 9.967, 23.662], [7.946, 10.386, 19.519], [9.878, 9.739, 15.003], [9.024, 4.722, 21.652], [3.776, 4.72, 21.654], [9.068, 6.465, 23.616], [8.096, 2.676, 19.331], [1.055, 8.21, 21.855], [4.179, 9.695, 18.357], [5.188, 9.967, 22.139], [1.172, 8.399, 19.302], [0.434, 6.884, 15.279], [6.304, 8.217, 21.845], [3.586, 8.969, 14.215], [5.908, 7.154, 16.1], [6.243, 4.888, 14.571], [3.722, 10.353, 16.369], [6.18, 4.528, 17.691], [7.386, 1.586, 15.751], [9.976, 8.142, 13.865], [1.542, 1.205, 15.582], [2.633, 5.94, 15.333], [0.948, 3.48, 17.245], [3.949, 2.417, 12.545], [10.412, 1.14, 13.273], [0.99, 1.067, 18.267], [3.712, 1.258, 18.598]]}, "structure_after_r2SCAN": {"cell_angstrom": [10.5, 10.5, 29.0], "elements": "O O O O O Si Si O O O O O O O Si O O Si O O O Si Si Si Si O O Si O O O Si O Si O O O O O O O Si O O O Si O Si O O Si Si O O Si O Si O O Si Si O O O Si O Si O O Si O Si O O O O Hf Hf O Hf Hf O O O O O O O O Hf O O Hf Hf O Hf O Hf Hf O O O Hf O Hf Hf O Hf O Hf O O O O Hf O Hf Hf O Hf O Hf O Hf O O O O O O O O O O O O O O O Hf Hf Hf O O Tl O Tl O O Tl Sc O Tl Tl Sc Tl O O", "tags": "00010000110000011110000101110100111110010010011010111110110100111001111021121221221111122221212221111121122211212212122211121112221211222121211211111111111111", "positions_angstrom": [[8.595, 2.858, 5.325], [7.49, 2.323, 7.635], [4.572, 2.184, 7.92], [4.852, 6.736, 11.889], [8.938, 7.068, 8.577], [7.246, 3.088, 6.226], [4.482, 1.883, 6.33], [7.182, 4.684, 6.509], [7.912, 3.191, 11.828], [4.122, 0.3, 9.878], [0.291, 10.341, 7.99], [3.583, 8.041, 5.873], [9.866, 8.601, 6.284], [5.073, 6.066, 6.437], [10.054, 2.414, 5.927], [10.182, 4.694, 11.718], [2.074, 6.112, 12.032], [4.605, 1.822, 9.532], [3.58, 2.665, 10.424], [5.875, 2.416, 5.646], [7.478, 7.368, 6.475], [3.532, 6.531, 6.477], [8.811, 2.454, 8.557], [5.509, 8.029, 11.139], [6.568, 6.095, 7.012], [8.937, 3.741, 9.494], [2.035, 9.103, 10.512], [6.698, 8.861, 15.768], [2.935, 6.519, 7.998], [3.48, 5.239, 10.081], [10.207, 0.818, 5.589], [3.209, 9.513, 6.461], [3.935, 4.56, 12.745], [0.61, 8.841, 11.271], [0.671, 9.332, 12.796], [6.512, 9.954, 14.547], [8.97, 1.145, 9.469], [2.65, 5.409, 5.664], [6.499, 6.269, 8.633], [6.146, 1.96, 10.166], [4.184, 0.282, 6.085], [2.167, 3.931, 6.205], [0.949, 5.617, 9.65], [8.343, 9.506, 8.102], [10.048, 2.59, 7.537], [7.683, 6.75, 9.623], [5.59, 2.225, 12.753], [9.527, 10.202, 8.999], [7.994, 5.684, 10.786], [0.786, 3.398, 5.501], [3.627, 5.665, 11.649], [2.396, 2.185, 15.439], [9.972, 9.553, 10.377], [4.443, 8.278, 9.98], [0.682, 5.899, 11.218], [2.064, 4.099, 7.839], [3.373, 9.408, 9.624], [2.719, 1.869, 13.867], [1.741, 9.798, 5.865], [8.759, 4.287, 10.988], [8.673, 8.107, 7.307], [3.147, 9.31, 8.063], [-0.018, 7.33, 11.359], [5.632, 9.23, 12.228], [7.014, 9.76, 12.953], [3.262, 2.797, 5.8], [2.335, 5.307, 8.91], [6.978, 7.937, 10.458], [7.495, 0.63, 12.202], [6.759, 2.001, 11.69], [8.171, 8.691, 12.852], [0.245, 10.005, 6.4], [2.736, 4.13, 23.473], [3.74, 7.447, 19.913], [8.315, 1.968, 17.023], [0.294, 4.129, 23.533], [1.198, 2.522, 19.674], [1.443, 5.878, 23.108], [7.943, 9.378, 21.519], [4.457, 7.754, 18.03], [9.355, 7.628, 22.009], [7.984, 11.133, 23.469], [8.807, 8.642, 19.143], [-0.169, 9.774, 17.414], [2.924, 3.637, 15.977], [4.365, 4.098, 19.885], [5.082, 2.688, 17.653], [7.983, 4.133, 23.471], [5.542, 4.13, 23.526], [1.442, 2.378, 23.106], [5.223, 2.381, 21.708], [5.153, 9.685, 18.267], [6.689, 5.88, 23.1], [2.074, 6.38, 19.585], [0.294, 11.127, 23.532], [9.357, 4.13, 22.003], [7.946, 2.386, 21.515], [3.586, 4.127, 17.883], [5.522, 2.415, 19.53], [7.905, 7.825, 15.385], [7.439, 9.415, 17.144], [2.772, 8.908, 17.77], [1.442, 9.377, 23.109], [4.315, 11.35, 19.953], [-0.572, 0.988, 16.426], [4.105, 7.631, 21.999], [5.219, 5.881, 21.709], [6.69, 9.379, 23.101], [1.756, 4.442, 19.154], [8.629, 2.323, 19.056], [2.695, 2.381, 21.521], [0.587, 7.603, 19.581], [5.543, 7.631, 23.524], [2.736, 11.133, 23.478], [9.066, 7.963, 17.124], [2.694, 9.384, 21.522], [6.977, 9.495, 19.289], [6.692, 2.381, 23.098], [-0.029, 2.379, 21.717], [9.358, 11.128, 22.002], [6.244, 7.595, 19.33], [6.917, 5.723, 18.982], [2.908, 6.194, 17.716], [4.105, 4.13, 22.0], [-0.938, 11.179, 19.962], [8.406, 6.192, 17.814], [-0.726, 3.76, 19.912], [-0.031, 5.881, 21.722], [0.296, 7.628, 23.539], [2.738, 7.631, 23.475], [1.679, 10.926, 19.484], [5.544, 11.131, 23.527], [7.017, 11.513, 19.374], [9.45, 10.487, 14.786], [7.94, 5.886, 21.516], [2.692, 5.884, 21.519], [7.984, 7.63, 23.48], [7.131, 3.745, 19.278], [-0.029, 9.374, 21.72], [3.343, 10.786, 18.209], [4.104, 11.131, 22.003], [0.252, 9.568, 19.372], [-0.06, 7.578, 15.722], [5.221, 9.381, 21.71], [3.387, 9.804, 14.239], [5.321, 8.06, 16.048], [5.819, 5.71, 14.937], [3.023, 11.384, 16.228], [5.399, 5.631, 17.725], [6.312, 2.233, 15.603], [9.675, 8.671, 14.107], [0.752, 2.157, 15.483], [2.19, 6.858, 15.382], [-0.012, 4.525, 16.936], [3.753, 2.69, 12.386], [10.43, 1.405, 12.839], [0.031, 2.157, 18.092], [2.717, 2.353, 18.395]]}, "run_times": ["melt and quench of 2 cells with the learned potential PET-MAD, 64 runs (158 atoms): 2,250 to 5,019 s each on 4 vCPUs (AMD EPYC, Intel Xeon).", "r²SCAN relaxation, 125 runs (158 atoms): 89 to 966 s each on 16 vCPUs (AMD EPYC, Intel Xeon).", "HSE06 single point, 4 runs (158 atoms): 521 to 695 s each on 16 vCPUs (AMD EPYC, Intel Xeon)."]}